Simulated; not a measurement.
{"material": "amorphous B₅₂Si₃₅Ca₁₃ oxide", "nominal_atomic_percent": {"B": 19.92, "Ca": 4.98, "O": 61.69, "Si": 13.41}, "how_its_cells_were_made": "The learned potential PET-MAD-S 1.6 cooled 6 melts of about 100 atoms (starting temperature 3800 to 4500 K) at 100 to 120 K/ps, with its pressure corrected to DFT's, to 45% of their starting temperature, and then to 300 K in a few ps. VASP, in r²SCAN+rVV10 without spin, then relaxed each glass's atoms and volume at 0 K. Springs kept the hot anions from pairing. So fast a quench leaves more disorder than a real glass has, and the composition may really crystallise or unmix.", "cell": "Number 3 of 6. One cell's values scatter about the glass's.", "atoms_in_the_cell": {"B": 20, "Ca": 5, "O": 61, "Si": 13}, "structure": {"method": "A learned potential's quench, last relaxed in r²SCAN+rVV10 by our DFT code.", "cubic_cell_side_angstrom": 11.129, "positions_angstrom": {"B": [[8.76, 7.11, 8.08], [5.82, 4.46, 3.74], [6.9, 2.77, 7.98], [7.25, 5.57, 0.59], [9.46, 6.48, 1.28], [10.49, 0.44, 3.51], [10.06, 10.37, 10.57], [4.11, 3.45, 2.09], [2.05, 1.89, 10.84], [9.25, 7.97, 10.36], [2.1, 6.73, 10.08], [6.06, 3.34, 5.81], [4.1, 0.45, 5.06], [3.48, 4.04, 6.1], [6.14, 1.38, 0.84], [7.36, 10.01, 6.26], [4.13, 4.18, 0.31], [5.39, 0.0, 2.96], [10.64, 2.69, 3.55], [3.55, 10.19, 1.64]], "Ca": [[2.2, 6.54, 1.78], [7.55, 10.93, 9.42], [8.84, 2.65, 10.61], [4.75, 7.92, 11.0], [7.22, 1.93, 3.25]], "O": [[1.36, 5.7, 10.66], [2.19, 10.19, 1.71], [7.59, 7.6, 7.55], [10.47, 3.99, 10.4], [5.24, 0.64, 4.31], [8.46, 5.54, 1.22], [2.32, 6.77, 8.71], [5.77, 0.84, 10.7], [1.03, 4.52, 8.35], [8.71, 10.14, 6.33], [5.06, 8.53, 7.49], [6.82, 2.55, 6.6], [1.36, 5.41, 3.46], [0.15, 10.07, 0.0], [7.3, 2.04, 1.01], [9.72, 1.64, 3.45], [10.2, 6.1, 4.74], [2.46, 3.54, 5.36], [4.45, 2.93, 0.73], [4.25, 7.55, 2.1], [10.49, 6.32, 2.14], [3.05, 1.13, 10.28], [7.06, 4.8, 10.6], [4.12, 10.14, 0.34], [6.2, 6.3, 1.07], [6.6, 10.58, 7.27], [6.16, 3.91, 8.35], [10.95, 11.04, 2.37], [1.9, 3.16, 10.42], [6.81, 10.59, 2.96], [9.44, 7.64, 0.53], [5.69, 6.47, 9.0], [8.89, 9.19, 3.88], [5.35, 3.56, 2.87], [1.21, 1.33, 0.64], [3.09, 2.8, 2.79], [6.68, 3.89, 4.7], [4.72, 3.49, 5.95], [10.61, 10.94, 4.71], [3.67, 4.8, 1.46], [10.2, 3.94, 3.33], [5.62, 5.79, 3.7], [6.71, 9.35, 5.26], [5.41, 1.02, 1.95], [4.12, 10.79, 6.21], [0.77, 2.26, 3.85], [10.73, 8.5, 5.72], [4.39, 4.76, 10.24], [9.73, 6.64, 7.28], [8.92, 7.02, 9.44], [6.78, 7.94, 2.98], [3.28, 5.03, 7.0], [1.07, 6.41, 6.44], [9.38, 9.28, 9.95], [9.46, 0.42, 10.51], [2.62, 7.64, 10.9], [4.51, 10.74, 8.83], [6.46, 8.84, 9.7], [4.31, 10.21, 2.74], [7.61, 2.02, 8.8], [2.91, 1.04, 4.77]], "Si": [[6.24, 7.89, 8.43], [4.98, 10.15, 7.39], [5.62, 6.91, 2.53], [0.8, 4.3, 9.97], [2.36, 2.45, 4.16], [0.87, 10.95, 1.15], [7.28, 9.25, 3.73], [9.77, 9.65, 5.17], [1.9, 5.66, 7.61], [10.93, 5.42, 3.45], [10.73, 6.89, 6.03], [5.82, 4.94, 9.51], [4.32, 0.18, 10.33]]}}, "density": {"method": "The volume that VASP's r²SCAN+rVV10 gave after the learned potential's quench.", "known_error": "It was 4% from the measured density (root mean square) in 45 oxide glasses and dense films.", "g_per_cm3": 2.12}, "thermal_conductivity": {"method": "Calculated by the harmonic theory of Allen and Feldman, in r²SCAN+rVV10 without spin, by our plane-wave PAW DFT code. That relaxed the cell's atoms again at its volume, to 0.003 eV/Å, and found its force constants by perturbation theory, at 500 eV and Γ. They were interpolated to 4×4×4 wavevectors, with the long-ranged forces of the Born charges. A mode's diffusivity sums its couplings to the others by the heat flux, and we gave that sum's delta function a Gaussian's standard deviation of 1.7 meV, which is four spacings of the lower half of the modes. The modes have Bose–Einstein statistics, and the structure is frozen at every temperature. Anharmonicity, the long free paths of sound waves, any electrons' heat and a film's interfaces are left out.", "known_error": "It usually reads low, and it failed its check on films. For about 55 bulk oxide glasses at room temperature, it gave a median 0.8 of the measured value, and 0.65 to 1.1 for eight in ten. About a quarter of those were measured as diffusivities, which we multiplied by our own heat capacities. For 19 oxide and nitride films the median was 0.8 too, but that range was 0.5 to 1.6, and it predicted the changes between one laboratory's films no better than assuming none. In–Zn and In–Ga–Zn oxides read 0.45 to 0.75, and no oxide of Hf or Zr could be checked. Other temperatures are nearly unchecked, and the cold values can be much lower still, as Si₃N₄'s was at 100 K.", "at_300_k_w_per_m_k": 0.652, "along_x_y_and_z_at_300_k_w_per_m_k": [0.579, 0.66, 0.718], "by_temperature_w_per_m_k": {"100 K": 0.347, "150 K": 0.463, "200 K": 0.545, "250 K": 0.605, "300 K": 0.652, "400 K": 0.721, "500 K": 0.769, "600 K": 0.802}}, "dielectric_response": {"method": "Perturbation theory in r²SCAN+rVV10 by our DFT code, on a shifted 2×2×2 mesh, with the ions' part from the harmonic modes at Γ. One soft mode can dominate that part in a cell.", "known_error": "These weren't themselves checked against measurements. In 356 oxide cells both constants were a median 2% above those of a method in VASP, whose static constant erred by about 25% against measured oxides. That one was 1.6 to 1.8 times too high for five of nine films with much La or Zr, and only 0.4 to 0.6 of the four highest measured constants, those of Nb₂O₅, SrTa₂O₆, LaLuO₃ and a bismuth borate.", "electronic_dielectric_constant": 2.21, "static_dielectric_constant": 4.41, "mean_born_charges_e": {"B": 2.21, "Ca": 2.29, "O": -1.6, "Si": 3.25}}, "run_times": ["r²SCAN+rVV10 relaxation, perturbation theory with a field and Allen–Feldman sums in our DFT code (99 atoms): 406 s on 16 vCPUs (AMD EPYC)."]}